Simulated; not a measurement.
{"formula": "CdSiP2", "space_group": "I-42d", "property": "the optical frequencies, with the atoms that move in each", "method": {"name": "lattice dynamics at Γ, starting from the crystal as relaxed in r²SCANh", "program": "our DFT code", "run_in": "r²SCANh", "as_run": ["Our DFT code calculated the vibrations at Γ by perturbation theory in r²SCANh, for the relaxed crystal. The force constants come from a coarser k-mesh than usual, and are corrected by the change that r²SCAN shows between the two."], "in_general": "The harmonic frequencies at the zone centre of the primitive cell are calculated in the ground state's own method and magnetic order, for a metal or an insulator. They leave out the longitudinal shift, anharmonicity and the rest of the zone, so they can't show that a crystal is stable. Against 15 or more crystals' measurements, r²SCAN's and HSE06's highest frequency was typically 2 or 3% off, more if soft. Our DFT code gives the force constants, or VASP the forces on displaced atoms, from which our own scripts take them. The scripts impose the crystal's symmetry and the acoustic sum rule, and find the modes."}, "notes": ["Our DFT code calculated the vibrations at Γ by perturbation theory in r²SCANh, for the relaxed crystal. The force constants come from a coarser k-mesh than usual, and are corrected by the change that r²SCAN shows between the two."], "structure": {"cell": {"a": 5.686, "c": 10.465}, "sites": [["Cd", "4a", 0, 0, 0], ["Si", "4b", 0, 0, 0.5], ["P", "8d", 0.2964, 0.25, 0.125]], "relaxed_in": "r²SCANh", "starting_structure": "a calculated one from the Open Quantum Materials Database"}, "values": {"lowest_optical_vibration_at_Γ_in_cm⁻¹": 71, "highest_vibration_at_Γ_without_the_longitudinal_shift_in_cm⁻¹": 486}, "notes_on_the_results": {"notes": ["Optical vibrations at Γ in cm⁻¹, each with the element that has the largest share of its kinetic energy: 71 (×2, 83% Cd), 89 (93% Cd), 112 (38% Cd), 156 (×2, 36% Cd), 254 (×2, 50% P), 283 (×2, 86% P), 300 (100% P), 301 (85% P), 320 (62% P), 327 (100% P), 389 (100% P), 449 (66% Si), 454 (×2, 62% Si), 486 (×2, 53% Si), 486 (55% P). In a polar crystal these are the transverse frequencies.", "Each element's frequency in cm⁻¹, if one of its atoms moved in every primitive cell, all in step, with the other atoms held, as a root mean square over sites and directions: Cd 121, Si 378 and P 328. The root mean square of all the frequencies at Γ, with the three acoustic ones as zero, is 305 cm⁻¹."]}, "run_times": {"this_calculation": ["Our DFT code, r²SCANh DFPT Γ-point phonons with their ground state (8 atoms, 75 k-points): 6.0 min on 32 vCPUs (Intel Xeon).", "Our DFT code, r²SCAN DFPT Γ-point phonons with their ground state, 2 runs (8 atoms): 40 s (5×5×5 k-mesh) and 45 s (75 k-points) on 16 vCPUs (AMD EPYC).", "Together these used 3.6 vCPU-hours."]}}